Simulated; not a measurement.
{"formula": "SrPdGe", "space_group": "P2_13", "property": "Bader charges", "method": {"name": "r²SCAN, with Bader's analysis of the density", "program": "our DFT code", "known_error": "In our tests on over 100 crystals, our DFT code's and VASP's mean charges of an element differed by 0.01 e in the median, and by about 0.3 e at most, in perchlorates, where our DFT code's match a calculation with all the electrons."}, "notes": ["A Bader charge is not an oxidation state: in a salt it's usually smaller, and in an alloy it also counts how the atoms share the space.", "Our own script averages the atoms' charges, and gives any maximum of the density on a bond between two like atoms of a non-metal or metalloid to those atoms.", "Electrons between the atoms, as in an electride, count as an atom's unless the density has a maximum there."], "structure": {"cell": {"a": 6.635}, "sites": [["Sr", "4a", 0.1199, 0.1199, 0.1199], ["Pd", "4a", 0.8369, 0.8369, 0.8369], ["Ge", "4a", 0.4186, 0.4186, 0.4186]], "relaxed_in": "r²SCAN", "starting_structure": "a calculated one, made by putting other elements into a structure from the Materials Project or the Crystallography Open Database and relaxing it with the learned potential PET-OMat"}, "values": {"mean_charges_e": {"Sr": 1.39, "Pd": -1.0, "Ge": -0.39}, "mean_basin_volumes_Å3": {"Sr": 20.6, "Pd": 27.3, "Ge": 25.1}}, "ground_state": {"method": "r²SCAN", "program": "our DFT code", "energy_above_hull_meV_per_atom": 0, "magnetic_order": "none"}, "run_times": {"this_property": ["Our DFT code, r²SCAN single point with Bader charges (12 atoms, 432 k-points): 48 s on 4 vCPUs (AMD EPYC)."]}}